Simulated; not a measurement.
{"molecule": "WO2(OEt)2", "what": "The cross section and rate for the ionisation of diethoxodioxotungsten by electrons, with its polarisability, in the gas", "formula": "C4H10O4W", "ligands": {"OEt": "ethoxo"}, "about": "Each species is calculated as one molecule in vacuum, in its lowest form found. Molecules are chosen to fill series, and some have never been made.", "series": ["The ions of WO2X2, in the gas"], "method": {"structure": "The lowest form found of the neutral, a singlet, from starts that the learned potential OrbMol-v2 proposed. It was relaxed in ωB97X-D3(BJ), in PySCF.", "cross_section": "The binary-encounter-Bethe (BEB) model of Kim and Rudd (Phys. Rev. A 50, 3954), a formula with no fitted constant, on the binding and kinetic energies of Hartree–Fock orbitals from PySCF 2.15.1. Those are in def2-TZVP. The level with the largest share (90%) of the orbital that ωB97X-D3(BJ)'s ion lacks is moved to ωB97M-V's vertical ionisation energy, as is any that lies above that, and the others keep Hartree–Fock's energies, which are often too deep. The rates depend strongly on those levels, so they're rougher than the peak. It's the total over all the ions that a collision gives, but leaves out excitation followed by autoionisation. Orbitals of like energies are listed together. Atoms beyond Ne have that basis uncontracted, and SBKJC core potentials, after Huo and Kim (Chem. Phys. Lett. 319, 576). Ionisation from those cores is left out.", "on_G₀W₀'s_levels": "The same sum, on ωB97X-D3(BJ)'s orbitals in that basis, with their binding energies from PySCF's G₀W₀ (density-fitted, by analytic continuation), and with no level moved. Each estimates a band of the photoelectron spectrum, without spin–orbit coupling, though beyond about 20 eV a real band often breaks up into satellites. Levels that DFT puts deeper than 40 eV only keep DFT's energies, and are marked so. A level's make-up is Löwdin's, in the free atoms' orbitals.", "dipole_and_polarisability": "ωB97M-V without its VV10 term, in PySCF, with all electrons in x2c-TZVPPall and diffuse functions. The polarisability is the electronic part alone, from the dipole in small static fields."}, "checks_against_measurements": ["On 1 measured peak cross section of a transition metal's compound, BEB on Hartree–Fock's levels is off by 0.30 Å² (2.0%), but that is too few to judge. BEB on G₀W₀'s levels is off by 9.7%.", "The rates, and the cross sections away from the peak, aren't checked.", "On 23 measured first photoelectron bands of transition metals' compounds (mostly closed shells), G₀W₀ is off by a mean of 0.25 eV (2.6%) and at most 0.7 eV, which passes the limit of 5% that was set beforehand. Their deeper levels aren't checked.", "On 16 measured polarisabilities (of hydrides, halides, three metallocenes and OsO4), ωB97M-V is off by a mean of 0.31 Å³ (3.6%), which passes the limit of 6% that was set beforehand, as do its trends. It had no case like this one, so this counts as unchecked."], "doubts": ["Some of these results are doubtful; see the notes after them."], "vertical_ionisation_energy_eV": {"ωB97M-V": 10.46, "PBE0-D3(BJ)": 10.19, "r²SCAN-D4": 9.83, "B2GP-PLYP-D3(BJ)": 10.72}, "Hartree–Fock_orbitals_[binding_eV,kinetic_eV,electrons]": [[12.4, 60.9, 2, "moved to the ionisation energy"], [12.6, 53.0, 4], [12.9, 53.2, 2], [13.4, 51.5, 4], [14.2, 46.4, 2], [14.4, 41.4, 2], [14.9, 32.2, 4], [15.3, 42.8, 4], [15.9, 52.0, 4], [17.2, 46.1, 4], [18.2, 38.0, 4], [18.6, 37.0, 2], [18.6, 41.9, 2], [23.4, 40.3, 4], [28.0, 40.4, 4], [33.6, 81.1, 4], [37.0, 71.5, 4], [57.5, 49.7, 6], [97.6, 36.8, 2], [306.7, 436.0, 8], [559.9, 794.5, 8]], "BEB_cross_section_Å²": {"12 eV": 0.121, "15 eV": 0.975, "20 eV": 4.51, "30 eV": 10.7, "50 eV": 16.7, "70 eV": 18.6, "100 eV": 18.9, "200 eV": 15.9, "500 eV": 9.78, "1000 eV": 6.04}, "its_peak": {"eV": 89, "Å²": 19.0}, "BEB_rate_coefficient_for_Maxwellian_electrons_m³_per_s": {"kT = 2 eV": {"value": 1.6e-16, "with_the_methods'_highest_and_lowest_ionisation_energies": [1.5e-16, 1.9e-16]}, "kT = 3 eV": {"value": 1.8e-15, "with_the_methods'_highest_and_lowest_ionisation_energies": [1.8e-15, 2e-15]}, "kT = 5 eV": {"value": 1.6e-14, "with_the_methods'_highest_and_lowest_ionisation_energies": [1.6e-14, 1.6e-14]}, "kT = 10 eV": {"value": 1e-13, "with_the_methods'_highest_and_lowest_ionisation_energies": [1e-13, 1e-13]}}, "on_G₀W₀'s_levels": {"G₀W₀_levels_[binding_eV,kinetic_eV,electrons,make-up]": [[10.7, 64.2, 2, "95% O 2p"], [11.0, 59.7, 2, "78% O 2p"], [11.3, 56.9, 4, "68% O 2p"], [11.7, 58.3, 2, "73% O 2p"], [12.0, 55.3, 2, "78% O 2p"], [12.9, 43.7, 2, "32% C 2p, 30% O 2p"], [13.2, 40.7, 2, "34% C 2p, 29% O 2p"], [13.7, 41.0, 4, "38% C 2p, 26% O 2p"], [13.9, 33.6, 2, "50% C 2p, 33% H 1s"], [13.9, 46.9, 6, "46% O 2p"], [15.3, 43.0, 2, "42% C 2p, 35% O 2p"], [15.4, 44.5, 2, "39% O 2p, 38% C 2p"], [16.6, 33.2, 2, "50% C 2p, 22% O 2p"], [16.7, 37.5, 4, "42% C 2p, 32% O 2p"], [16.9, 43.3, 2, "37% O 2p, 34% C 2p"], [21.0, 41.9, 4, "31% C 2s, 29% H 1s"], [24.5, 42.1, 4, "51% C 2s, 25% H 1s"], [27.8, 82.4, 4, "82% O 2s"], [31.2, 71.4, 4, "66% O 2s"], [51.3, 49.6, 6, "95% W 5p", "DFT's"], [86.8, 37.2, 2, "96% W 5s", "DFT's"], [280.6, 435.5, 8, "99% C 1s", "DFT's"], [523.3, 793.8, 8, "100% O 1s", "DFT's"]], "BEB_cross_section_Å²": {"12 eV": 0.28, "15 eV": 2.1, "20 eV": 6.75, "30 eV": 13.9, "50 eV": 20.3, "70 eV": 22.2, "100 eV": 22.2, "200 eV": 18.4, "500 eV": 11.2, "1000 eV": 6.86}, "its_peak": {"eV": 84, "Å²": 22.4}, "BEB_rate_coefficient_for_Maxwellian_electrons_m³_per_s": {"kT = 2 eV": 3e-16, "kT = 3 eV": 3e-15, "kT = 5 eV": 2.3e-14, "kT = 10 eV": 1.4e-13}, "agreement": "Its first level, at 10.69 eV, is 2% above ωB97M-V's vertical ionisation energy. Its peak is 18% above that on Hartree–Fock's levels, and its rate at kT = 3 eV is 66% above theirs."}, "in_ωB97M-V": {"dipole_moment_D": 2.76, "mean_polarisability_Å³": 15.4}, "atoms_in_ωB97X-D3(BJ)_Å": "W 0.000 0.000 0.000; O -0.565 0.964 1.291; O -0.973 0.349 -1.359; C -2.496 -2.195 0.996; C -1.239 -2.746 0.348; O -0.162 -1.809 0.427; H -2.848 -1.295 0.464; H -3.301 -2.945 0.962; H -2.309 -1.928 2.047; H -1.412 -2.986 -0.714; H -0.897 -3.661 0.856; C 2.617 2.214 1.014; C 2.712 1.462 -0.299; O 1.784 0.380 -0.365; H 3.357 3.029 1.032; H 2.818 1.543 1.863; H 1.615 2.651 1.151; H 3.713 1.021 -0.435; H 2.518 2.128 -1.157", "notes_on_the_results": {"doubts": ["In the reference determinant of B2GP-PLYP-D3(BJ), WO2(OEt)2⁺ at the neutral's structure is a mixture of spins (⟨S²⟩ is 0.91, against 0.75 for a pure doublet), which makes B2GP-PLYP-D3(BJ) less sure."]}, "run_times": ["ωB97X-D3(BJ) relaxations of a neutral species, with its vibrations, and its single points in four functionals and with spin–orbit coupling, and its ions at that structure, its Hartree–Fock orbitals and its dipole in small fields, in PySCF (19 atoms): 1,355 s on 8 vCPUs (AMD EPYC).", "ωB97X-D3(BJ) single points of a neutral and its cation, with the neutral's Hartree–Fock orbitals and G0W0 levels, in PySCF (19 atoms): 272 s on 8 vCPUs (Intel Xeon)."]}